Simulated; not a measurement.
{"material": "amorphous SiO₂/largely crystalline HfO₂ with an oxide layer of 75% P and 25% Ga", "family": "dipole layers between amorphous silica and largely crystalline hafnia", "design": {"dopant": "P", "codopant": "Ga", "share": 25}, "added_cations_1e14_per_cm2": {"Ga": 1.81, "P": 5.44}, "method": "Learned potentials made this structure. NEP89 quenched the two films, and PET-MAD relaxed them, and then, with every mass set to 25 u, melted the middle of the stack at 5000 K, held it at 3200 K for 4.5 ps, cooled it to 1400 K in 9 ps and then to 100 K, and relaxed it. r²SCAN at 500 eV (PAW, Γ point, dipole correction) then relaxed it for up to 12 steps, towards 0.12 eV/Å. Atoms tagged 0 stayed where the potentials put them, and those tagged 2 moved as one body. The undoped stacks' and crystalline oxides' values were calculated beforehand in the DFT code, with the same PAW files. A threshold shift is the vacuum step of a blank, which is the same stack with a layer of HfO₂, less this stack's. In trials with P alone, no chain of bonds joined the silica to the hafnia in 3 of 16 cells. The shift of such a cell is that of two separate faces with the oxide between them, and not of a bonded gate stack.", "check_against_measurements": "This method missed its check: for six elements, differences between mean shifts were 0.32 V off, where 0.25 was allowed and predicting no change gives 0.44. That supports a large change's direction, and not its size. The other quantities are unchecked. No measured shift was compared for Ga. No measured shift was compared for P.", "limits": "There is no silicon channel, gate metal or fixed charge, and the layer was put at the interface by hand. The potentials have no explicit long-range electrostatics. PET-MAD's energies favour large dipoles more than r²SCAN's do, so it probably exaggerates differences between layers. The slab's free faces can set its gap. The melt's height is fixed by an assumed volume for each oxide, which the added thickness mostly repeats.", "note": "This is one small glass. Its step scatters from glass to glass by 0.6 to 1.2 V, depending on the layer, so only the mean of many is a prediction. A state's shares are as the DFT code divides it among the atoms, and another division would give other shares.", "zero_of_the_shifts": "The blank only adds HfO₂ to HfO₂, which should shift nothing, yet its vacuum step lies 0.26 ± 0.05 V from that of the stack with no layer, for an unknown cause. So the zero of these shifts is unsure by about that much, and those from the blank were mostly more negative than the measured ones.", "threshold_shift_of_all_cells_V": {"mean": -0.287, "standard_error": 0.1, "cells": 124, "mean_from_the_stack_with_no_layer": -0.021}, "r2SCAN": {"vacuum_step_hafnia_less_silica_eV": -0.594, "slab_gap_eV": 4.262, "highest_filled_state_shares": {"O": 0.96, "Si": 0.0, "Hf": 0.04, "Ga": 0.0, "P": 0.0}, "lowest_empty_state_shares": {"O": 0.43, "Si": 0.0, "Hf": 0.57, "Ga": 0.0, "P": 0.0}, "threshold_shift_V": -0.672, "largest_force_left_eV_per_angstrom": 0.068, "dopants": {"Ga": {"effective_coordination_number": 3.96, "oxygen_bond_angstrom": 1.83, "share_of_its_oxygens_on_Si": 0.25, "share_of_its_oxygens_on_Hf": 0.25}, "P": {"effective_coordination_number": 3.97, "oxygen_bond_angstrom": 1.535, "share_of_its_oxygens_on_Si": 0.25, "share_of_its_oxygens_on_Hf": 0.58}}, "Si_O_Si_bridges": 42, "oxygens_on_one_Si": 12, "O_O_bonds": 0}, "structure_from_the_learned_potentials": {"cell_angstrom": [10.5, 10.5, 30.0], "elements": "O O Si O O O O O O Si Si O Si Si Si O O O Si O O O Si O O O Si Si O O Si O O O Si O Si O O Si O O O O O Si O Si O Si Si O O Si Si Si O O O O O Si O O O O Si Si O O O O Hf O O Hf Hf O O Hf O O O Hf O O O O O O O O O Hf O O O Hf Hf O O Hf O Hf O O Hf O Hf O Hf O O O Hf O Hf Hf O O O O O Hf Hf O Hf Hf Hf Hf O O O O O O Hf O O O O Hf O O O O O Ga O P Ga O O O O P O P O P O O P O O P O O O O", "tags": "01111011100000101111101111100001011011100010001001100011011011101101010121122121111122211211222211222111122221212111122222112112111111221122222211111111111111111111111111", "positions_angstrom": [[4.499, 5.243, 8.308], [1.68, 2.98, 10.272], [7.021, 3.463, 11.35], [8.254, 5.486, 14.796], [9.628, 9.275, 12.263], [5.368, 9.921, 8.138], [7.767, 4.559, 12.27], [9.988, 0.42, 10.243], [10.259, 5.986, 10.936], [0.792, 3.009, 8.958], [7.914, 2.068, 6.684], [8.447, 5.785, 8.817], [2.76, 0.124, 5.944], [0.438, 2.083, 6.174], [9.015, 6.665, 10.094], [2.792, 8.955, 5.53], [2.098, 5.485, 12.54], [9.6, 8.174, 9.754], [0.542, 5.904, 12.391], [5.703, 8.67, 11.235], [1.066, 9.671, 14.218], [0.823, 3.657, 5.789], [2.975, 10.023, 11.263], [5.815, 0.821, 10.159], [7.703, 6.929, 11.022], [7.778, 9.824, 10.54], [1.866, 9.814, 15.631], [3.788, 9.513, 8.331], [1.086, 4.467, 8.24], [6.609, 2.054, 5.679], [2.963, 7.455, 6.361], [5.15, 6.134, 10.775], [4.731, 3.863, 6.054], [5.712, 2.967, 12.194], [5.05, 4.844, 9.785], [4.02, 1.155, 5.525], [3.069, 2.648, 10.943], [0.513, 7.346, 13.148], [3.736, 9.923, 12.669], [8.201, 5.135, 7.36], [9.337, 1.757, 5.931], [6.716, 5.608, 6.791], [10.022, 1.758, 12.471], [8.079, 3.522, 7.388], [2.84, 0.066, 7.563], [6.01, 0.874, 8.554], [6.514, 4.11, 9.954], [5.057, 2.26, 6.212], [9.622, 5.495, 6.59], [9.479, 1.824, 10.88], [6.376, 10.173, 11.213], [3.342, 8.028, 7.838], [1.396, 0.926, 5.484], [5.08, 5.308, 6.779], [0.6, 8.929, 12.857], [8.679, 4.532, 13.626], [7.493, 1.018, 7.875], [1.927, 8.307, 16.315], [3.1, 1.071, 10.808], [1.676, 6.366, 6.378], [4.059, 3.677, 10.25], [6.181, 7.161, 11.517], [9.87, 2.947, 9.787], [4.261, 6.503, 5.98], [3.478, 9.33, 9.909], [10.213, 4.785, 13.222], [0.707, 5.04, 6.727], [9.321, 9.489, 10.679], [0.707, 1.94, 7.756], [1.53, 9.366, 11.598], [5.08, 1.998, 7.824], [6.164, 6.892, 13.155], [8.954, 4.744, 22.978], [7.019, 9.821, 18.123], [5.871, 0.606, 16.003], [3.702, 2.157, 24.083], [7.202, 2.158, 24.085], [3.23, 2.922, 12.556], [5.452, 6.106, 24.458], [0.15, 1.845, 17.049], [3.339, 1.427, 19.248], [5.393, 9.958, 20.808], [7.064, 7.762, 19.737], [0.349, 8.586, 20.264], [0.198, 8.881, 22.702], [8.955, 3.302, 24.507], [3.702, 8.88, 22.698], [2.948, 2.48, 16.587], [1.592, 6.455, 17.93], [3.706, 6.158, 22.499], [7.952, 6.273, 17.821], [0.878, 3.777, 16.974], [7.197, 8.879, 22.7], [8.947, 9.993, 22.985], [7.2, 6.16, 22.499], [8.948, 0.858, 24.457], [1.749, 3.658, 20.821], [3.512, 9.988, 20.018], [5.45, 9.996, 22.988], [7.207, 3.63, 22.691], [1.951, 3.3, 24.501], [7.731, 10.453, 16.15], [4.256, 5.138, 20.233], [3.333, 6.406, 19.042], [4.763, 7.117, 18.042], [0.203, 6.161, 22.498], [5.455, 4.746, 22.976], [5.451, 0.861, 24.464], [0.199, 7.403, 24.088], [8.786, 1.318, 16.991], [3.701, 7.404, 24.088], [8.699, 0.517, 14.354], [8.946, 8.548, 24.512], [0.272, 8.57, 18.219], [10.465, 2.765, 20.744], [2.531, 8.02, 19.951], [8.12, 5.962, 19.835], [0.201, 2.157, 24.081], [1.95, 6.104, 24.454], [3.705, 3.628, 22.689], [1.951, 0.858, 24.454], [0.198, 0.909, 22.498], [9.215, 4.32, 20.802], [4.918, 0.094, 14.082], [7.197, 7.404, 24.089], [1.678, 10.126, 20.879], [3.574, 3.29, 20.093], [1.95, 9.992, 22.982], [6.557, 7.812, 17.746], [7.269, 10.017, 20.077], [5.636, 2.364, 18.261], [5.452, 2.735, 20.707], [8.003, 8.449, 16.231], [9.152, 9.748, 20.748], [3.708, 0.909, 22.5], [1.95, 8.547, 24.51], [4.301, 1.058, 17.3], [6.328, 0.289, 12.677], [7.198, 0.91, 22.501], [0.203, 3.63, 22.687], [5.448, 8.551, 24.516], [1.954, 4.744, 22.976], [8.951, 6.106, 24.456], [5.453, 3.304, 24.502], [2.74, 4.894, 15.736], [8.492, 2.953, 14.084], [7.064, 4.122, 19.386], [8.581, 6.676, 16.072], [4.761, 2.155, 14.32], [5.501, 7.358, 14.508], [3.106, 5.588, 14.048], [0.144, 1.962, 19.033], [5.778, 8.859, 14.633], [3.355, 10.435, 15.509], [10.378, 6.963, 16.233], [2.393, 3.899, 16.835], [1.105, 0.189, 16.725], [4.608, 3.184, 13.248], [4.651, 4.603, 13.733], [6.475, 2.726, 19.533], [0.161, 2.022, 14.876], [6.096, 6.71, 15.735], [9.497, 1.759, 13.966], [3.038, 4.32, 18.204], [9.751, 6.957, 20.162], [0.874, 7.568, 17.205], [4.131, 9.81, 18.153], [7.915, 2.154, 11.11], [7.5, 1.597, 19.789], [3.974, 7.172, 14.371]]}, "structure_after_r2SCAN": {"cell_angstrom": [10.5, 10.5, 30.0], "elements": "O O Si O O O O O O Si Si O Si Si Si O O O Si O O O Si O O O Si Si O O Si O O O Si O Si O O Si O O O O O Si O Si O Si Si O O Si Si Si O O O O O Si O O O O Si Si O O O O Hf O O Hf Hf O O Hf O O O Hf O O O O O O O O O Hf O O O Hf Hf O O Hf O Hf O O Hf O Hf O Hf O O O Hf O Hf Hf O O O O O Hf Hf O Hf Hf Hf Hf O O O O O O Hf O O O O Hf O O O O O Ga O P Ga O O O O P O P O P O O P O O P O O O O", "tags": "01111011100000101111101111100001011011100010001001100011011011101101010121122121111122211211222211222111122221212111122222112112111111221122222211111111111111111111111111", "positions_angstrom": [[4.499, 5.243, 8.308], [1.601, 3.135, 10.328], [7.001, 3.389, 11.278], [8.166, 5.443, 14.68], [9.6, 9.203, 12.166], [5.368, 9.921, 8.138], [7.746, 4.498, 12.172], [9.96, 0.372, 10.149], [10.243, 5.934, 10.869], [0.792, 3.009, 8.958], [7.914, 2.068, 6.684], [8.447, 5.785, 8.817], [2.76, 0.124, 5.944], [0.438, 2.083, 6.174], [9.009, 6.651, 10.072], [2.792, 8.955, 5.53], [2.057, 5.34, 12.429], [9.595, 8.138, 9.679], [0.526, 5.829, 12.308], [5.681, 8.632, 11.202], [1.036, 9.62, 14.096], [0.823, 3.657, 5.789], [2.908, 10.081, 11.166], [5.776, 0.802, 10.157], [7.71, 6.925, 11.012], [7.743, 9.778, 10.424], [1.868, 9.735, 15.487], [3.788, 9.513, 8.331], [1.086, 4.467, 8.24], [6.609, 2.054, 5.679], [2.963, 7.455, 6.361], [5.157, 6.089, 10.744], [4.731, 3.863, 6.054], [5.713, 2.871, 12.141], [5.032, 4.801, 9.768], [4.02, 1.155, 5.525], [2.991, 2.646, 10.894], [0.547, 7.286, 13.033], [3.721, 10.136, 12.528], [8.201, 5.135, 7.36], [9.337, 1.757, 5.931], [6.716, 5.608, 6.791], [10.032, 1.735, 12.353], [8.079, 3.522, 7.388], [2.84, 0.066, 7.563], [6.01, 0.874, 8.554], [6.48, 4.037, 9.888], [5.057, 2.26, 6.212], [9.622, 5.495, 6.59], [9.454, 1.775, 10.789], [6.369, 10.123, 11.166], [3.342, 8.028, 7.838], [1.396, 0.926, 5.484], [5.08, 5.308, 6.779], [0.581, 8.869, 12.745], [8.639, 4.478, 13.539], [7.493, 1.018, 7.875], [1.988, 8.212, 16.117], [2.885, 1.092, 10.571], [1.676, 6.366, 6.378], [4.03, 3.644, 10.227], [6.175, 7.127, 11.476], [9.837, 2.904, 9.709], [4.261, 6.503, 5.98], [3.498, 9.321, 9.895], [10.174, 4.755, 13.164], [0.707, 5.04, 6.727], [9.289, 9.451, 10.59], [0.707, 1.94, 7.756], [1.514, 9.335, 11.506], [5.08, 1.998, 7.824], [6.139, 6.84, 13.095], [8.902, 4.718, 22.683], [6.987, 9.652, 17.871], [5.897, 0.534, 15.856], [3.651, 2.131, 23.788], [7.151, 2.132, 23.79], [3.238, 2.762, 12.506], [5.4, 6.08, 24.163], [0.206, 1.771, 16.874], [3.343, 1.294, 19.069], [5.346, 9.855, 20.538], [7.024, 7.649, 19.491], [0.315, 8.431, 20.075], [0.147, 8.854, 22.407], [8.903, 3.276, 24.212], [3.65, 8.854, 22.404], [2.746, 2.351, 16.498], [1.722, 6.354, 17.74], [3.654, 6.132, 22.205], [7.904, 6.162, 17.572], [0.814, 3.785, 16.899], [7.145, 8.852, 22.405], [8.895, 9.966, 22.69], [7.148, 6.134, 22.205], [8.896, 0.832, 24.163], [1.744, 3.647, 20.576], [3.468, 9.818, 19.776], [5.398, 9.97, 22.693], [7.155, 3.603, 22.397], [1.9, 3.273, 24.206], [7.754, 10.356, 15.999], [4.416, 4.92, 20.113], [3.352, 6.218, 19.016], [4.73, 7.011, 18.036], [0.151, 6.134, 22.203], [5.403, 4.72, 22.682], [5.399, 0.835, 24.169], [0.147, 7.377, 23.793], [8.853, 1.186, 16.83], [3.649, 7.378, 23.793], [8.731, 0.459, 14.198], [8.895, 8.522, 24.217], [0.332, 8.431, 18.024], [10.469, 2.721, 20.492], [2.478, 7.842, 19.839], [8.052, 5.833, 19.568], [0.149, 2.13, 23.787], [1.898, 6.078, 24.159], [3.653, 3.602, 22.395], [1.899, 0.831, 24.16], [0.147, 0.883, 22.204], [9.182, 4.249, 20.524], [4.942, 0.097, 13.993], [7.145, 7.378, 23.794], [1.63, 10.039, 20.596], [3.619, 3.109, 20.004], [1.898, 9.965, 22.688], [6.483, 7.674, 17.482], [7.231, 9.81, 19.827], [5.59, 2.248, 18.034], [5.508, 2.516, 20.495], [7.998, 8.332, 15.951], [9.117, 9.618, 20.485], [3.656, 0.883, 22.206], [1.898, 8.521, 24.216], [4.236, 0.97, 17.13], [6.407, 0.204, 12.644], [7.146, 0.884, 22.206], [0.151, 3.603, 22.393], [5.396, 8.524, 24.222], [1.902, 4.717, 22.682], [8.899, 6.08, 24.161], [5.401, 3.278, 24.208], [2.755, 4.759, 15.624], [8.49, 2.896, 13.987], [7.071, 3.942, 19.124], [8.678, 6.615, 15.911], [4.776, 2.164, 14.312], [5.364, 7.295, 14.383], [3.036, 5.482, 13.948], [0.215, 1.837, 18.844], [5.624, 8.788, 14.544], [3.328, 10.409, 15.337], [10.471, 6.82, 16.063], [2.332, 3.825, 16.752], [1.09, 0.064, 16.596], [4.604, 3.123, 13.179], [4.608, 4.57, 13.562], [6.48, 2.55, 19.283], [0.191, 1.991, 14.726], [5.871, 6.616, 15.626], [9.507, 1.715, 13.845], [3.06, 4.192, 18.094], [9.677, 6.837, 19.856], [0.97, 7.449, 17.026], [4.065, 9.686, 17.907], [7.889, 2.082, 11.023], [7.491, 1.404, 19.471], [3.856, 7.109, 14.128]]}, "run_times": ["melt and quench of 2 cells with the learned potential PET-MAD, 64 runs (170 atoms): 2,056 to 5,456 s each on 4 vCPUs (AMD EPYC, Intel Xeon).", "r²SCAN relaxation, 127 runs (170 atoms): 117 to 1,226 s each on 16 vCPUs (AMD EPYC, Intel Xeon).", "HSE06 single point, 4 runs (170 atoms): 515 to 1,251 s each on 16 vCPUs (AMD EPYC, Intel Xeon)."]}